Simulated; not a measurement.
{"formula": "MgAg6Zn12", "space_group": "R-3m", "property": "plasma frequency and Fermi velocity", "method": {"name": "r²SCAN", "program": "The DFT code and BoltzTraP2 26.3.1", "known_error": "In our tests on 28 metals, its plasma frequencies missed the measured ones by 13% in the median and were mostly too high, most of all in the magnets Fe and FeSn, at 1.7 and 2.6 times the measured."}, "notes": ["BoltzTraP2 interpolated the bands from 670 irreducible k-points. The sums over the Fermi surface are at 300 K, without spin–orbit coupling. The plasma frequency is Drude's, unscreened. All electrons are taken to have one mean free path λ, which isn't calculated. Correlations that make electrons heavier are left out."], "structure": {"cell": {"a": 10.635, "c": 9.099}, "sites": [["Mg", "3a", 0, 0, 0], ["Ag", "18h", 0.089, 0.911, 0.7481], ["Zn", "18f", 0.2628, 0, 0], ["Zn", "18h", 0.1334, 0.8666, 0.4537]], "relaxed_in": "r²SCAN", "starting_structure": "a calculated one from the Alexandria database"}, "values": {"plasma_frequency_eV": 6.02, "rms_fermi_velocity_1e5_m_per_s": 10.1, "resistivity_times_mean_free_path_1e-16_ohm_m2": 14.4, "lowest_plasma_frequency_eV": 5.24, "highest_plasma_frequency_eV": 6.38, "resistivity_times_mean_free_path_along_best_axis_1e-16_ohm_m2": 13.3, "resistivity_times_mean_free_path_along_worst_axis_1e-16_ohm_m2": 17.2}, "ground_state": {"method": "r²SCAN", "program": "dft", "energy_above_hull_meV_per_atom": 48, "magnetic_order": "none"}, "notes_on_the_results": {"notes": ["The plasma frequency is 6.38 eV in the ab plane and 5.24 along c, with a root mean square of 6.02. On their own k-mesh, these sums have 0.21 states per eV and atom at the Fermi level.", "The resistivity times λ is 13.3 × 10⁻¹⁶ Ω m² in the ab plane and 17.2 along c, with a harmonic mean of 14.4."]}, "run_times": {"this_property": ["r²SCAN single point with band energies, 7 runs (19 atoms, 160 k-points): from 21 s (bands at 40 k-points) to 1.8 min (bands at 320 k-points) on 16 vCPUs (Intel Xeon), summing to 7.2 min.", "BoltzTraP2, band interpolation and Boltzmann transport, 4 runs (19 atoms, 8 bands): from 10 s (238 irreducible k-points) to 13 s (670 irreducible k-points) on 4 vCPUs (AMD EPYC), summing to 46 s.", "Together these used 2.0 vCPU-hours."]}}